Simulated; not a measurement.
{"formula": "Sr4Nb5O15", "space_group": "C2/m", "property": "Bader charges", "method": {"name": "r²SCAN, with Bader's analysis of the density", "program": "our DFT code", "known_error": "In our tests on over 100 crystals, our DFT code's and VASP's mean charges of an element differed by 0.01 e in the median, and by about 0.3 e at most, in perchlorates, where our DFT code's match a calculation with all the electrons."}, "notes": ["Sites are numbered by element in the order of the structure's list, and are given only where an element's atoms differ by 0.05 e or more.", "A Bader charge is not an oxidation state: in a salt it's usually smaller, and in an alloy it also counts how the atoms share the space.", "Our own script averages the atoms' charges, and gives any maximum of the density on a bond between two like atoms of a non-metal or metalloid to those atoms.", "Electrons between the atoms, as in an electride, count as an atom's unless the density has a maximum there."], "structure": {"cell": {"a": 16.985, "b": 5.665, "c": 6.941, "beta": 105.77}, "sites": [["Sr", "4i", 0.197, 0, 0.3015], ["Sr", "4i", 0.4023, 0, 0.1082], ["Nb", "2a", 0, 0, 0], ["Nb", "4i", 0.1984, 0, 0.7963], ["Nb", "4i", 0.4021, 0, 0.6005], ["O", "2d", 0, 0.5, 0.5], ["O", "4e", 0.25, 0.25, 0], ["O", "4i", 0.1024, 0, 0.9078], ["O", "4i", 0.3007, 0, 0.7038], ["O", "8j", 0.0514, 0.2561, 0.1923], ["O", "8j", 0.1549, 0.256, 0.601]], "relaxed_in": "r²SCAN", "starting_structure": "a calculated one from the Materials Project"}, "values": {"mean_charges_e": {"Sr": 1.64, "Nb": 2.66, "O": -1.32}, "charges_of_unlike_sites_e": {"O1": -1.27, "O2": -1.35, "O3": -1.32, "O4": -1.35, "O5": -1.32, "O6": -1.32}, "mean_basin_volumes_Å3": {"Sr": 16.2, "Nb": 9.4, "O": 13.7}}, "ground_state": {"method": "r²SCAN", "program": "our DFT code", "energy_above_hull_meV_per_atom": 1, "magnetic_order": "none"}, "notes_on_the_results": {"notes": ["The remaining notes are on the crystal's structure and ground state.", "The ground state's Fermi level lies about 0.8 eV above a gap of about 2.6 eV, with 3 electrons between them for every 24 atoms."]}, "run_times": {"this_property": ["Our DFT code, r²SCAN single point with Bader charges (24 atoms, 315 k-points): 36 s on 16 vCPUs (AMD EPYC)."]}}